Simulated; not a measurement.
{"film": "amorphous In–Ga–Zn oxide (In:Ga:Zn = 4:1:1)", "defect": "one added H", "method": "Plane-wave PAW DFT in VASP 6.6.1, with the potentials In_d, Ga_d_GW, Zn, O and H, at 450 eV, in a periodic amorphous cell of about 72 metal atoms, made self-consistent at the one k-point (¼, ¼, ¼). Each run begins with a rough one in PBEsol, which in a charged cell gives a BRMIX warning, as it starts from neutral atoms. Every run is a single point at a structure that r²SCAN relaxed in our DFT code, in a cell that a learned potential had quenched. A defect's structure is a minimum from a search about one site. It needn't be the lowest there, nor its charge the stable one. The cell has one defect for about 100 O, and a uniform background cancels any charge. Its O are matched to the perfect film's by the least movement, which also names any vacant site, and a distance from the defect is from the nearest of that site and its H. r²SCAN and LAK are meta-GGAs, and HSE06 is a screened hybrid. A shift is a core electron's binding energy, as XPS sees it, less its element's mean in the perfect cell. An initial-state shift has no hole, and is that of the depth of r²SCAN's 1s level, for the metals too. A shift with the hole comes from the cost in total energy of taking an electron from one atom's O 1s, In 3d, Ga 2p or Zn 2p shell and out of the cell, while the valence electrons relax, without spin, and the atoms and the other core electrons are held. That cost less the 1s level's depth is set against its mean over eight O, or two atoms of that metal, drawn at random from the perfect cell, and the difference is added to the initial-state shift. A defect's cell is aligned with the perfect one on the levels of the half of the atoms that lie furthest from the defect. The atoms described are any hydroxyl's O, the nearest metal to any H on metal and, where electrons are trapped, the nearby metal or pair of metals whose spheres gain most s electrons in r²SCAN. Beside an H, those must also match the metals that hold the electrons in our DFT code. If that leaves no O or no metal, the most changed one is added, which is that within 4 Å whose 1s level the defect moves most, up or down. In, Ga and Zn count as bonded to O within 2.65, 2.35 and 2.5 Å, and to H within 2.45, 2.2 and 2.25, and H to O within 1.3.", "film's_making": "The film is modelled by 7 cubic, periodic and stoichiometric cells of 174 atoms, with no surface and no hydrogen of their own. A learned potential cooled each from a melt, at 10 K/ps from 1,900 to 700 K, at no pressure. 1 more of this film's cells was dropped for beginning to crystallise. r²SCAN relaxed the cells to zero pressure, though a cube keeps a shear stress of about 1 GPa, and aged them: it put a vacancy (neutral, and +2) or a proton at each O, or a hydride beside each metal atom, relaxed, undid that and relaxed again, and kept any form that was over 0.04 eV lower with no O–O or metal–metal bond. A wider search can still find lower ones. A sputtered or ALD film isn't made so, and its structure may differ.", "known_errors": "An initial-state shift can have the wrong sign beside a defect: in our first 450 or so defects, r²SCAN's hole added 0.4 to 1.0 eV at a hydroxyl, and took 0.3 to 1.0 eV from a metal with trapped electrons, 0.2 ± 0.1 from a hydride's metal and 0.1 ± 0.2 from an O beside a vacancy. Beside a charged defect that was alone, with no free carriers, the shifts would be roughly 0.2 eV higher for each positive charge and lower for each negative one, which can be 100% of them, and that isn't added. The few drawn atoms leave the zero of the shifts with a hole unsure by about 0.04 eV, or 8% of a shift of 0.5 eV. In five defects' cells, a cutoff of 600 eV or four k-points moved r²SCAN's shifts by at most 0.01 eV, or 2% of their mean size. Between gases, such shifts were within about 5% of those of PySCF with all electrons, though each metal had only two or three gases. No larger cell was tried, and no second code has repeated a film.", "lab_check": "Against hydroxyls' measured O 1s shifts in eight crystalline hydroxides and oxyhydroxides, r²SCAN's were 14% (0.16 eV) off on average, mostly too small, which passes our bar of 25%. LAK's and HSE06's were 12% off. In amorphous InGaZnO₄, ZnGa₂O₄ and ZnAl₂O₄, seven separations of O 1s from a metal's line, less the same in that metal's own oxide, were 92% (0.23 eV) off in r²SCAN, which misses that bar, though the sources themselves scatter by 0.1 to 0.3 eV. The shifts of metal–metal bonds in GaSe and InSe had the right sign and were 33% too small, but are too few for a test. No shift at a vacancy or a hydride was checked.", "series": "XPS shifts: added H atoms in amorphous In–Ga–Zn oxide (In:Ga:Zn = 4:1:1)", "cell": {"name": "cell 4, site 133", "atoms_with_no_defect": "In48 Ga12 Zn12 O102", "side_Å": 13.05, "film's_density_g/cm³": 6.37}, "charge": "−1", "hydrogen_is": "H on metal", "atoms_within_4_Å_of_the_defect_or_described_below,_by_their_numbers_in_this_cell,_xyz_in_Å": "H 174: 0.00 0.00 0.00; Zn 65: 1.10 -0.97 -0.67; In 24: -0.48 1.24 -1.25; O 74: -0.19 0.29 2.22; O 77: -2.22 1.13 0.07; O 128: -1.72 -0.46 -2.08; O 133: 1.93 -1.75 0.99; O 100: 2.65 0.86 0.24; O 163: 1.67 -0.07 -2.34; O 153: 0.42 2.95 -0.18; In 33: 0.42 -1.65 2.52; O 79: 0.57 -2.81 -1.15; O 93: -1.04 -2.64 1.35; Ga 51: -3.06 -0.57 -0.55; In 7: -2.08 1.03 2.20; O 141: -3.26 -0.82 1.40; In 29: -1.02 -2.51 -2.56; In 9: 3.23 -0.37 1.84; O 122: -0.25 2.73 -2.68; In 8: 2.53 2.88 0.55; In 2: 3.63 0.29 -1.51; Zn 61: -0.82 3.68 1.24; In 30: 0.78 1.51 3.62", "about_this_form": ["This form came from a search for H on metal, which usually isn't the lowest at this charge: in r²SCAN a hydroxyl beside a metal–metal bond is often lower."], "atoms": [{"line": "O 1s of atom 163", "is": "the most changed O within 4 Å", "neighbours_(and_how_many_O_each_metal_has)": "Zn at 1.99 Å (3 O), In at 2.15 Å (6 O), In at 2.17 Å (6 O)", "from_the_defect_Å": 2.88, "in_the_perfect_film": "Zn at 1.90 Å (5 O), In at 2.29 Å (5 O), In at 2.36 Å (6 O), In at 2.38 Å (6 O)", "moved_from_there_Å": 0.36, "initial-state_shift_in_r²SCAN_eV": -0.39, "of_which_the_change_from_the_perfect_film_eV": -0.82, "shift_with_the_hole_eV": {"r²SCAN": -0.62, "LAK": -0.59, "HSE06": -0.66}}, {"line": "Zn 2p of atom 65", "is": "the nearest metal to an H on metal", "neighbours": "O at 1.98, 1.99 and 2.01 Å; H at 1.61 Å; nearest metal In at 2.77 Å", "from_the_defect_Å": 1.61, "in_the_perfect_film": "O at 1.90, 1.96, 1.96, 2.28 and 2.48 Å; nearest metal In at 2.70 Å", "moved_from_there_Å": 0.37, "initial-state_shift_in_r²SCAN_eV": 0.23, "of_which_the_change_from_the_perfect_film_eV": -0.29, "shift_with_the_hole_eV": {"r²SCAN": -0.1, "LAK": -0.15, "HSE06": -0.15}}], "other_atoms_within_4_Å": {"columns": "the atom (and its neighbours), its distance from the defect in Å, its initial-state shift in r²SCAN, and the change in that from the perfect film, in eV", "rows": ["In 24 (4 O and 1 H, was 5 O) 1.82 0.34 -0.30", "O 74 (In3) 2.25 -0.95 -0.16", "O 77 (In3Ga) 2.49 -0.04 -0.10", "O 128 (In3Ga) 2.73 0.38 -0.26", "O 133 (In3Zn) 2.79 -0.10 -0.15", "O 100 (In3, was In3Zn) 2.79 -0.10 -0.27", "O 153 (In2GaZn) 2.98 -0.06 -0.19", "In 33 (6 O) 3.04 -0.81 -0.01", "O 79 (In3Zn) 3.09 -0.20 -0.04", "O 93 (In3) 3.14 -0.44 -0.03", "Ga 51 (5 O) 3.16 0.17 -0.02", "In 7 (5 O) 3.20 -0.20 -0.08", "O 141 (In2Ga2) 3.64 -0.12 -0.07", "In 29 (5 O) 3.73 0.12 0.04", "In 9 (5 O) 3.74 0.11 -0.09", "O 122 (In2Ga) 3.84 0.10 0.08", "In 8 (5 O) 3.87 -0.12 -0.10", "In 2 (6 O) 3.94 -0.35 -0.50", "Zn 61 (4 O) 3.97 -0.09 -0.03", "In 30 (6 O) 4.00 -0.45 -0.07"]}, "initial-state_shifts_in_r²SCAN_of_the_cell's_102_O": {"mean_change_from_the_perfect_film_of_the_11_within_4_Å_eV": -0.18, "greatest_eV": {"here": 0.62, "at_the_same_sites_in_the_perfect_film": 0.64}, "number_over_+0.8_eV": {"here": 0, "at_the_same_sites_in_the_perfect_film": 0}}, "rough_addition_to_the_shifts_beside_the_defect_if_it_were_alone,_with_no_background_or_free_carriers,_as_a_point_charge_in_the_film's_calculated_static_permittivity_eV": -0.18, "mean_seconds_for_one_hole_on_16_vCPUs,_with_the_last_two_starting_from_r²SCAN's_orbitals": {"the start in PBEsol": 302, "r²SCAN": 535, "LAK": 738, "HSE06": 3465}, "run_times": ["r²SCAN ground state, with core levels and field gradients, in VASP, 2 runs (174 to 175 atoms): 507 to 749 s each on 16 vCPUs (AMD EPYC).", "single points with a core hole in r²SCAN, then LAK, then HSE06, in VASP, 2 runs (175 atoms): 4,849 to 5,235 s each on 16 vCPUs (AMD EPYC, Intel Xeon).", "LAK ground state, with core levels and field gradients, in VASP (175 atoms): 1,197 s on 16 vCPUs (AMD EPYC).", "HSE06 ground state, with core levels and field gradients, in VASP (175 atoms): 2,961 s on 16 vCPUs (AMD EPYC)."]}